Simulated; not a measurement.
{"formula": "ZnGaAlTe4", "space_group": "I-4", "property": "band gap", "method": {"name": "HSE06, without phonons or spin–orbit coupling, but for the values that name the coupling", "program": "dft", "known_error": "In our tests on 150 semiconductors to which it gave 1 to 4 eV, HSE06 missed the measured gap by 0.3 eV on average, and was up to about 1 eV too narrow in ionic ones."}, "notes": ["The change that spin–orbit coupling makes to the gap is from HSE06 made self-consistent with it.", "In our tests on 16 gaps under 4 eV, HSE06 with the coupling was 0.2 eV narrower than measured on average, and it can be 1 eV narrower in an ionic crystal.", "Coordinates of k are in the reciprocal axes of the conventional cell."], "values": {"band_gap_eV": 1.79, "gap_type": "indirect", "valence_top_at": "Γ", "conduction_bottom_at": "zone-boundary point k = (0, 0, 1)", "least_direct_gap_eV": 2.03, "least_direct_gap_at": "Γ", "band_gap_with_spin_orbit_eV": 1.49, "least_direct_gap_with_spin_orbit_eV": 1.73}, "structure": {"cell": {"a": 5.988, "c": 11.8}, "sites": [["Zn", "2a", 0, 0, 0], ["Ga", "2b", 0, 0, 0.5], ["Al", "2c", 0, 0.5, 0.25], ["Te", "8g", 0.2336, 0.2634, 0.6335]], "relaxed_in": "r²SCAN+rVV10", "starting_structure": "a calculated one, made by putting other elements into a structure from the Materials Project or the Crystallography Open Database and relaxing it with the learned potential PET-OMat"}, "ground_state": {"method": "r²SCAN+rVV10", "program": "dft", "energy_above_hull_meV_per_atom": 1, "band_gap_eV": 1.35, "band_gap_with_spin_orbit_eV": 1.09, "magnetic_order": "none"}, "run_times": {"this_property": ["HSE06 single point with band energies (7 atoms, 75 k-points, bands at 4 k-points): 38 s on 16 vCPUs (AMD EPYC).", "HSE06 single point (7 atoms, 16 k-points): 9 s on 16 vCPUs (AMD EPYC).", "HSE06+SOC single point (7 atoms, 16 k-points): 43 s on 16 vCPUs (AMD EPYC).", "Together these used 24 vCPU-minutes."]}}